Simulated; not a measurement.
{"formula": "Ge4Se9", "space_group": "Pca2_1", "property": "point defect", "of": {"defect": "F on Se's site", "site": ["Se", "4a", 0.1466, 0.341, 0.4809]}, "method": {"name": "r²SCAN+rVV10 supercell at one k-point, searched from several starting structures in PBEsol, corrected for its size, and set against HSE06's band edges, with the energies of the states that are stable or nearly so from a larger supercell of 208 atoms", "program": "VASP 6.6.1, with our DFT code for the band edges and the permittivity, and pydefect 0.10.1 for the correction", "known_error": "Twenty donors' levels were 0.15 eV from measured ones on average, but the seven deeper than 0.1 eV were 0.4 off and the worst 1.4; formation energies were 0.5 eV off for Schottky and Frenkel pairs, nearly all in halides, and a like calculation of neutral oxygen vacancies was 0.8 eV off; those tests had no larger supercell."}, "notes": ["F₂ is taken as no richer than at 1000 K and 1 bar, and all else is at 0 K.", "The remaining notes are on the crystal's structure and ground state.", "The gap in r²SCAN+rVV10 is typically 20 to 30% too narrow, by our tests."], "caution": "Some of these results are doubtful; see the notes after them.", "values": {"host_band_gap_eV": 2.27, "stable_charges": [1, 0, -1], "transition_levels": [{"charges": "+1/0", "above_valence_band_eV": 0.97, "below_conduction_band_eV": 1.3}, {"charges": "0/-1", "above_valence_band_eV": 1.04, "below_conduction_band_eV": 1.23}], "formation_energy_with_fermi_level_at_valence_band_top_eV": {"+1": 0.4, "0": 1.37, "-1": 2.41}, "formation_energy_with_fermi_level_in_mid_gap_eV": 1.27, "growth_for_these_energies": {"favours_the_defect": "most", "chemical_potentials_from_elements_at_0_K_eV": {"F": -3.0, "Se": 0.0}, "in_equilibrium_with": ["the phases into which the crystal would decompose, in its place", "solid GeSe₂ from the Materials Project", "solid GeF₄ from our own calculations"]}, "unpaired_electrons": {"+1": 0, "0": 1, "-1": 0}, "capture_of_a_carrier": {"charge_before": 0, "captures": "electron", "zero_phonon_line_eV": 1.23, "relaxation_energy_eV": 0.58, "mean_phonon_energy_meV": 24, "huang_rhys_factor": 23.6, "classical_barrier_to_nonradiative_capture_eV": 0.19, "emission_peak_if_radiative_eV": 0.66, "emission_width_at_300_K_eV": 0.42}}, "structure": {"cell": {"a": 17.842, "b": 7.03, "c": 12.094}, "sites": [["Ge", "4a", 0.0418, 0.1752, 0], ["Ge", "4a", 0.145, 0.6793, 0.498], ["Ge", "4a", 0.1691, 0.8101, 0.9217], ["Ge", "4a", 0.2261, 0.308, 0.934], ["Se", "4a", 0.0082, 0.329, 0.8312], ["Se", "4a", 0.0436, 0.8386, 0.9793], ["Se", "4a", 0.0525, 0.7569, 0.6317], ["Se", "4a", 0.1093, 0.8286, 0.3295], ["Se", "4a", 0.149, 0.2954, 0.0922], ["Se", "4a", 0.1466, 0.341, 0.4809], ["Se", "4a", 0.1774, 0.5366, 0.8083], ["Se", "4a", 0.2157, 0.0538, 0.8058], ["Se", "4a", 0.2432, 0.7878, 0.0811]], "relaxed_in": "r²SCAN+rVV10", "starting_structure": "a measured one from the Crystallography Open Database"}, "ground_state": {"method": "r²SCAN+rVV10", "program": "our DFT code", "energy_above_hull_meV_per_atom": 6, "magnetic_order": "none"}, "notes_on_the_results": {"notes": ["Charges from +1 to −1 were calculated, in a supercell of 104 atoms whose images lie 14.0 Å apart. There, at one mean-value k-point, away from Γ, VASP relaxed 28 defect structures with PBEsol, and then, with r²SCAN+rVV10, the best at each charge that the defect held. A relaxation stops, often at its first step in the second functional, once it is predicted to gain under 4 meV more in the first or 8 meV in the second, and that gain is counted. One that runs out of steps may have up to 50 meV left. The size correction (after Kumagai and Oba) uses a static permittivity taken as 5.4 to 10.0 by axis. In our DFT code's perturbation theory with r²SCAN a polar vibration is too near zero in frequency to fix the permittivity, and that vibration is taken as real and very soft. Each of three sites of Se had its own search through the charges. The numbers here are for the site Se6, on which the defect costs least in r²SCAN+rVV10, to within 0.05 eV, at a charge of −1. Of the nine sites that Se has, only three were calculated.", "Aligned by the mean electrostatic potential, HSE06's valence-band top lies 0.30 eV below r²SCAN+rVV10's, and its conduction-band bottom 0.29 eV above r²SCAN+rVV10's, whose gap is 1.69 eV with the supercell's settings. Unless it is said below, a deep level stays put while those edges move, so its depth changes by that edge's shift.", "With r²SCAN+rVV10, VASP also relaxed the states that are stable or nearly so in a larger supercell, of 208 atoms whose images lie 18.5 Å apart, and corrected them likewise. That changed their energies by −0.03 eV at +1, −0.01 eV at 0 and +0.01 eV at −1. The results include those changes, while the structures, the relaxation that follows a capture and any other state's energy are the first cell's. Counting from the valence-band top, the first cell alone gave (+1/0) at 0.95 eV; (0/−1) at 1.03 eV.", "At a charge of +1, it has 2 Ge at 1.89 to 2.18 Å, where Se had 2 Ge at 2.35 to 2.39 Å, and lies 0.9 Å off the site. At a charge of 0, with one unpaired electron and 70% of the atoms' spin on one Ge and two Se, it has 1 Ge at 1.78 Å, where Se had 2 Ge at 2.35 to 2.39 Å (of which 1 Ge is now 2.83 Å away), and lies 0.9 Å off the site. At a charge of −1, it has 1 Ge at 1.78 Å, where Se had 2 Ge at 2.35 to 2.39 Å (of which 1 Ge is now 2.91 Å away), and lies 1.2 Å off the site.", "These energies put the crystal 6 meV per atom above its competing phases of other formulas, which is within the functional's error, so it is taken as level with them, which narrows the chemical potentials' range or fixes them.", "At a charge of 0 the defect can capture an electron from the conduction-band bottom, which frees 1.23 eV. The atoms then move, by 7.4 amu^½ Å in mass-weighted distance, and give 0.58 eV to phonons, so the emission peaks at 0.66 eV. Of that relaxation, 0.05 eV is the correction for the cell's size, mostly for the ions' polarisation beyond it. The motion and its forces are only those within the cell. By the forces that set off that motion, the phonons' mean energy is 24 meV, and so the Huang–Rhys factor is 24. That makes the band 0.28 eV wide at half its height in the cold, and 0.42 eV at 300 K. The two states' parabolas cross 0.19 eV up, which is the classical barrier to capture without light. Any error in HSE06's gap passes into these energies. Stiff modes rule the phonons' mean energy, so the Huang–Rhys factor is a lower bound. In our tests in GaN, this method's emission peaks were 0.15 to 0.9 eV too low.", "The levels on the other sites are only for information, and are from r²SCAN+rVV10's energies in the first supercell, counted from HSE06's valence-band top. On Se7 it costs 0.10 eV more in mid-gap, and has (+1/0) at 1.06 eV; (0/−1) at 1.16 eV. On Se5 it costs 0.10 eV more in mid-gap, and has (+1/0) at 0.97 eV; (0/−1) at 1.13 eV.", "The charge 0 is stable by only 0.03 eV, which is within this method's error, so it may not be stable at all. Only the nearest neighbours are listed, so longer bonds may be left out. An element's sites are numbered in the order in which the structure lists them."]}, "run_times": {"this_property": ["Our DFT code, r²SCAN single point (52 atoms, 8 k-points): 72 s on 4 vCPUs (AMD EPYC).", "Our DFT code, r²SCAN single point (52 atoms, 36 k-points): 72 s on 16 vCPUs (AMD EPYC).", "Our DFT code, r²SCAN single point with band energies, 3 runs (52 atoms): from 37 s (8 k-points, bands at 4 k-points) to 88 s (8 k-points, bands at 27 k-points) on 16 vCPUs (AMD EPYC), summing to 2.9 min.", "Our DFT code, HSE06 single point (52 atoms, 4 k-points): 8.1 min on 32 vCPUs (AMD EPYC).", "Our DFT code, r²SCAN DFPT Γ-point phonons, permittivity and Born charges with their ground state (52 atoms, 12 k-points, further k-points of its own for the field's response): 16 min on 16 vCPUs (AMD EPYC).", "pydefect, finite-size charge corrections, 29 runs: 2 to 3 s each on 4 vCPUs, summing to 73 s.", "Its runs, timed or not, include those on the perfect crystal, and any on an element, but not those behind its hull of competing phases."]}}